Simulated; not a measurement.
{"formula": "Ca3IrN3", "space_group": "P6_3/m", "property": "band gap", "method": {"name": "HSE06, without phonons or spin–orbit coupling, but for the values that name the coupling", "program": "dft", "known_error": "In our tests on nine compounds of Pd, Pt or Ir without moments, none an oxide, fluoride or chloride, HSE06 missed the measured gap by 0.3 eV on average, either way."}, "notes": ["In our tests on eight semiconductors of Ru or Ir, HSE06's gaps were 0.3 eV wider than measured on average, and r²SCAN's were the nearer in six.", "The change that spin–orbit coupling makes to the gap is from HSE06 made self-consistent with it."], "caution": "Some of these results are doubtful; see the notes after them.", "values": {"band_gap_eV": 0.29, "gap_type": "indirect", "valence_top_at": "Γ", "conduction_bottom_at": "K", "least_direct_gap_eV": 0.34, "least_direct_gap_at": "K", "band_gap_with_spin_orbit_eV": 0.3, "least_direct_gap_with_spin_orbit_eV": 0.44}, "structure": {"cell": {"a": 7.312, "c": 4.932}, "sites": [["Ca", "6h", 0.362, 0.0991, 0.25], ["Ir", "2c", "1/3", "2/3", 0.25], ["N", "6h", 0.101, 0.7154, 0.25]], "relaxed_in": "r²SCAN", "starting_structure": "a guess, made by putting other elements into another crystal's structure, and relaxing or resizing it with learned potentials"}, "ground_state": {"method": "r²SCAN", "program": "dft", "energy_above_hull_meV_per_atom": 48, "band_gap_eV": 0.0, "band_gap_with_spin_orbit_eV": 0.0, "magnetic_order": "none"}, "notes_on_the_results": {"notes": ["In so narrow a gap the coupling may have inverted the bands, which this calculation doesn't check.", "The remaining notes are on the crystal's structure and ground state.", "The crystal lies 48 meV per atom above another structure of this formula, one from OQMD in space group Cmcm."]}, "run_times": {"this_property": ["HSE06 single point with band energies, 4 runs (14 atoms): from 29 s (80 k-points, bands at 5 k-points) to 40 s (96 k-points, bands at 5 k-points) on 16 vCPUs (AMD EPYC), summing to 2.3 min.", "HSE06 single point, 2 runs (14 atoms): 13 s (80 k-points) and 23 s (96 k-points) on 16 vCPUs (AMD EPYC).", "r²SCAN+SOC single point with band energies (14 atoms, 175 k-points, with a search for the band edges over many further k-points): 13 s on 16 vCPUs (AMD EPYC).", "HSE06+SOC single point with band energies, 2 runs (14 atoms, 80 k-points): 2.4 min (bands at 2 k-points) and 2.7 min (bands at 5 k-points) on 32 vCPUs (AMD EPYC).", "Together these used 3.5 vCPU-hours."]}}